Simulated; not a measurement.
{"formula": "LaS2Br2", "space_group": "C2/m", "property": "one free layer's structure and bands, and the energy to peel it off the crystal", "method": {"name": "r²SCAN+rVV10, with HSE06 for the gap that is marked so", "program": "dft", "known_error": "In our tests its exfoliation energies lay within the wide scatter of measurements for three crystals and 35% under the one measurement for a fourth, the gaps of 11 monolayers were on average a fifth narrower than tunnelling spectra give on a substrate (which itself narrows them), and the ionisation energies of three dichalcogenides were within 0.15 eV of the usual values on a substrate, so that with the narrow gaps their affinities came out 0.4 to 0.6 eV too large, while wide-gap BN's ionisation energy was 1.5 eV too small. Those tests were all without HSE06."}, "notes": ["Here k is in the reciprocal vectors of the layer's cell.", "The layer's values leave out spin–orbit coupling.", "The shortest contact between the crystal's layers is Br–Br.", "The layer was relaxed with about 14 Å of vacuum between its images, keeping its symmetry, and wasn't tested for distortions or unstable vibrations. Its cell is converged to about 0.3% by its stress, with any steps made between relaxations in fixed cells.", "The space group and the ground state are the bulk crystal's, as are the sizes of the errors in the later notes, though their warnings about the method hold for the layer too.", "The remaining notes are on the crystal's structure and ground state.", "The gap in r²SCAN+rVV10 is typically 20 to 30% too narrow, by our tests."], "caution": "Some of these results are doubtful; see the notes after them.", "structure": {"free_layer": {"layer_group_in_its_standard_setting": "c2/m11", "cell": {"a": 7.836, "b": 8.059, "gamma": 119.09}, "columns": ["element", "x", "y", "height_Å"], "atoms": [["La", 0.1726, 0.3452, 0.0], ["La", 0.8274, 0.6548, 0.0], ["S", 0.9777, 0.0, -1.716], ["S", 0.7867, 0.0, -0.415], ["S", 0.2133, 0.0, 0.415], ["S", 0.0223, 0.0, 1.716], ["Br", 0.0551, 0.5501, -1.887], ["Br", 0.505, 0.4499, -1.887], ["Br", 0.495, 0.5501, 1.887], ["Br", 0.9449, 0.4499, 1.887]], "relaxed_in": "r²SCAN+rVV10"}, "bulk_crystal": {"cell": {"a": 7.506, "b": 14.648, "c": 6.952, "beta": 111.77}, "sites": [["La", "4g", 0, 0.1654, 0], ["S", "4i", 0.0852, 0, 0.2683], ["S", "4i", 0.2494, 0, 0.1008], ["Br", "8j", 0.2356, 0.1985, 0.7391]], "relaxed_in": "r²SCAN+rVV10", "starting_structure": "a calculated one, made by putting other elements into a structure from the Materials Project or the Crystallography Open Database and relaxing it with the learned potential PET-OMat"}}, "values": {"exfoliation_energy_meV_per_Å2": 6.9, "exfoliation_energy_meV_per_atom": 38, "exfoliation_energy_without_relaxing_the_layer_meV_per_Å2": 8.3, "exfoliation_energy_from_a_better_stacking_meV_per_Å2": 8.9, "layer_band_gap_eV": 1.86, "layer_gap_is_direct": null, "layer_least_direct_gap_eV": 1.88, "layer_least_direct_gap_at": "k = (0, 0.5)", "layer_band_gap_hse06_eV": 2.56, "layer_ionisation_energy_eV": 6.79, "layer_electron_affinity_eV": 4.94, "layer_magnetic_order": "none", "layer_thickness_between_outermost_nuclei_Å": 3.77, "layer_strain_when_freed_percent": {"least": -3.8, "greatest": 4.4}, "layer_spacing_in_the_crystal_Å": 6.46, "shortest_contact_between_layers_Å": 3.73}, "ground_state": {"method": "r²SCAN+rVV10", "program": "dft", "energy_above_hull_meV_per_atom": 122, "magnetic_order": "none"}, "notes_on_the_results": {"notes": ["The layer changes its shape when it's freed, with atoms moving by up to 0.6 Å.", "By an estimate from runs of rigid layers, the crystal would gain 2.1 meV/Å² by sliding its layers to another stacking.", "The layer's gap comes out indirect, with its valence top at a point near k = (0.53, −0.27) and its conduction bottom at Γ, but by under 0.1 eV, too little for the method to settle.", "In HSE06, by the DFT code, at the same positions and without spin–orbit coupling, the layer's gap is 2.56 eV, direct or nearly so. The crystal's gap in HSE06 is 2.40 eV.", "The remaining notes are on the crystal's structure and ground state.", "The crystal's relaxation moved far from the starting structure.", "Another structure of this formula, one from Alexandria in space group P-1, lies 16 meV per atom below the crystal."]}, "run_times": {"this_property": ["r²SCAN+rVV10 single point, 12 runs (10 atoms): from 15 s (45 k-points) to 21 s (9 k-points, cell with vacuum) on 4 vCPUs (Intel Xeon), summing to 3.6 min.", "r²SCAN+rVV10 relaxation in a fixed cell, 7 runs (10 atoms, 9 k-points, cell with vacuum): from 4 s (4 steps) to 17 s (7 steps) on 16 vCPUs, summing to 65 s.", "r²SCAN+rVV10 single point with band energies, 2 runs (10 atoms, 9 k-points, cell with vacuum): 13 s (bands at 40 k-points) and 27 s (bands at 61 k-points) on 16 vCPUs (Intel Xeon).", "HSE06 single point with band energies (10 atoms, 9 k-points, bands at 2 k-points, cell with vacuum): 15 s on 32 vCPUs (Intel Xeon).", "HSE06 single point with band energies (10 atoms, 36 k-points, bands at 5 k-points): 27 s on 16 vCPUs (Intel Xeon).", "Together these used 58 vCPU-minutes."]}}